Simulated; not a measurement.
{"formula": "SrMnCl5", "space_group": "C2/c", "property": "effective masses", "method": {"name": "r²SCAN+U+rVV10 without spin–orbit coupling or phonons, as the bare bands' conductivity masses, averaged over each edge's carriers at 300 K", "program": "The DFT code and BoltzTraP2 26.3.1"}, "notes": ["A carrier's mass is the harmonic mean over directions.", "The distance to the next band is the least at one k-point, among the states within 0.1 eV of the edge.", "The moments are held in their order, which a real crystal may have lost at 300 K. Another order, even of nearly the same energy, can halve or double a heavy mass.", "Values are capped at 50 mₑ. A heavier mass is only rough, and the interpolation's noise can make it far too light.", "These masses can depend strongly on the U, and with the same U two codes differed by a quarter in one of our tests. Real carriers in such a crystal may hop as small polarons, which are left out.", "The remaining notes are on the crystal's structure and ground state.", "In our tests on five chlorides and bromides, the gap in r²SCAN with a U was up to 1.5 eV too narrow.", "r²SCAN+U+rVV10 can choose the wrong magnetic order, or give one to a crystal that really has none."], "caution": "Some of these results are doubtful; see the notes after them.", "structure": {"cell": {"a": 8.827, "b": 9.382, "c": 9.551, "beta": 109.96}, "sites": [["Sr", "4e", 0, 0.0708, 0.25], ["Mn", "4c", 0.25, 0.25, 0], ["Cl", "4e", 0, 0.7669, 0.25], ["Cl", "8f", 0.0814, 0.3279, 0.1177], ["Cl", "8f", 0.2096, 0.0142, 0.0564]], "relaxed_in": "r²SCAN+U+rVV10 (U = 1.7 eV on Mn)", "starting_structure": "a calculated one from the Alexandria database"}, "values": {"electron_mass_mₑ": 23, "electron_masses_by_direction_mₑ": {"at 5° from [10−1]": 13, "along b": 21, "at 10° from [101]": "over 50"}, "electron_density_of_states_mass_mₑ": 12, "effective_density_of_conduction_states_at_300_K_per_cm3": 1e+21, "distance_to_the_next_conduction_band_of_its_spin_eV": 0.0, "hole_mass_mₑ": 1.7, "hole_masses_by_direction_mₑ": {"along [101]": 0.61, "at 4° from [10−1]": 15, "along b": 27}, "hole_density_of_states_mass_mₑ": 6.1, "effective_density_of_valence_states_at_300_K_per_cm3": 3.8e+20, "distance_to_the_next_valence_band_of_its_spin_eV": 0.0}, "ground_state": {"method": "r²SCAN+U+rVV10", "program": "dft", "energy_above_hull_meV_per_atom": 50, "magnetic_order": "antiferromagnetic"}, "notes_on_the_results": {"notes": ["Electrons: 13.4 mₑ at 5° from [10−1], 21.4 along b and 120 at 10° from [101], with a harmonic mean of 23.1. Their density-of-states mass, with all bands and valleys, is 11.8 mₑ. At the edge's own wavevector, the next band of its spin lies 0.05 eV higher. Among the states within 0.1 eV of the edge, that vertical distance falls to zero.", "The gap of these bands, 1.30 eV, is well under HSE06's, 2.36, but HSE06 can overstate the gaps of such compounds, so either may be the nearer.", "The magnetic cell is twice as large as the crystal's primitive cell. That folds the bands, so the next band can be the same one, brought from another wavevector."], "on_the_method": {"known_error": "We have no test on magnets or on bands as narrow as its electrons', whose masses depend strongly on the functional and the U, and whose real carriers often hop as small polarons."}}, "run_times": {"this_property": ["r²SCAN+U+rVV10 single point with band energies, 9 runs (28 atoms, 48 k-points, spin-polarised): from 31 s (bands at 1 k-point) to 4.5 min (bands at 160 k-points) on 16 vCPUs (Intel Xeon), summing to 25 min.", "BoltzTraP2, band interpolation and Boltzmann transport (28 atoms, 16 bands, 495 irreducible k-points): 14 s on 4 vCPUs (AMD EPYC).", "Together these used 6.8 vCPU-hours."]}}